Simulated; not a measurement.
{"formula": "Sr3Ni2Rh7", "space_group": "R-3m", "property": "plasma frequency and Fermi velocity", "method": {"name": "r²SCAN", "program": "The DFT code and BoltzTraP2 26.3.1", "known_error": "In our tests on 28 metals, its plasma frequencies missed the measured ones by 13% in the median and were mostly too high, most of all in the magnets Fe and FeSn, at 1.7 and 2.6 times the measured."}, "notes": ["BoltzTraP2 interpolated the bands from 290 irreducible k-points. The sums over the Fermi surface are at 300 K, without spin–orbit coupling. The plasma frequency is Drude's, unscreened. All electrons are taken to have one mean free path λ, which isn't calculated. Correlations that make electrons heavier are left out.", "These are the figures of the magnetic order that is given, and can change much with that order.", "The remaining notes are on the crystal's structure and ground state.", "r²SCAN can give a metal moments that are too large, or that the real one lacks, and can choose the wrong order."], "structure": {"cell": {"a": 5.372, "c": 25.373}, "sites": [["Sr", "3a", 0, 0, 0], ["Sr", "6c", 0, 0, 0.1402], ["Ni", "6c", 0, 0, 0.333], ["Rh", "3b", 0, 0, 0.5], ["Rh", "18h", 0.1654, 0.8346, 0.4108]], "relaxed_in": "r²SCAN", "starting_structure": "a calculated one from the Alexandria database"}, "values": {"plasma_frequency_eV": 3.42, "rms_fermi_velocity_1e5_m_per_s": 3.15, "resistivity_times_mean_free_path_1e-16_ohm_m2": 15.3, "lowest_plasma_frequency_eV": 1.55, "highest_plasma_frequency_eV": 4.04, "resistivity_times_mean_free_path_along_best_axis_1e-16_ohm_m2": 11.4, "resistivity_times_mean_free_path_along_worst_axis_1e-16_ohm_m2": 47.4}, "ground_state": {"method": "r²SCAN", "program": "dft", "energy_above_hull_meV_per_atom": 23, "magnetic_order": "antiferromagnetic"}, "notes_on_the_results": {"notes": ["The plasma frequency is 4.04 eV in the ab plane and 1.55 along c, with a root mean square of 3.42. On their own k-mesh, these sums have 0.79 states per eV and atom at the Fermi level.", "The resistivity times λ is 11.4 × 10⁻¹⁶ Ω m² in the ab plane and 47.4 along c, with a harmonic mean of 15.3."]}, "run_times": {"this_property": ["r²SCAN single point with band energies, 5 runs (12 atoms, 500 k-points, spin-polarised): from 37 s (bands at 48 k-points) to 1.8 min (bands at 320 k-points) on 16 vCPUs (AMD EPYC), summing to 5.9 min.", "BoltzTraP2, band interpolation and Boltzmann transport, 3 runs (12 atoms, 22 bands): from 7 s (48 irreducible k-points) to 11 s (290 irreducible k-points) on 4 vCPUs (AMD EPYC), summing to 26 s.", "Together these used 96 vCPU-minutes."]}}